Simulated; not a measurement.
{"formula": "CaIrO3", "space_group": "Pnma", "property": "magnetic ground state among collinear orders", "method": {"name": "r²SCAN", "program": "The DFT code, and the DFT code for spin–orbit coupling, in r²SCAN's locally collinear form", "known_error": "On oxides and halides that come out as metals without a U in our tests, it told rightly whether a magnet has a net moment or is an antiferromagnet in 25 of 44, and gave moments to 32 of 38 that have no magnetic order. Its competing phases and elements may have used one too. Put on one zero, their energies agreed within 0.13 meV per atom in nine of ten, but about one magnetic run in fifty ended in another state."}, "notes": ["The moments are spins alone, and a site's is that within a sphere whose radius is about 0.4 of its atom's shortest bond. That holds only a third to three quarters of a 4d or 5d ion's spin.", "A label such as O1 counts that element's sites, in the structure's order.", "The values with spin–orbit coupling rest on a further run, with no atom moved and the spins started along c. All the others leave it out.", "A real form can lie above another if it is made at high pressure or temperature. DFT can also misrank two forms, as r²SCAN puts rutile above anatase, and hcp Co above bcc.", "Without a U, r²SCAN can turn an insulating oxide or halide with moments into a metal.", "r²SCAN can give a metal moments that are too large, or that the real one lacks, and can choose the wrong order."], "caution": "Some of these results are doubtful; see the notes after them.", "values": {"magnetic_order": "ferromagnetic", "kind_of_order_is_decided_in_this_method": true, "net_moment_μB_per_formula_unit": 0.99, "magnetisation_T": 0.2, "site_moments_μB": {"Ir": 0.46, "O1": 0.11, "O2": 0.12}, "spin_polarisation_at_fermi_level_percent": -82, "with_spin_orbit": {"sizes_of_spin_moments_μB": {"Ir": 0.0}, "net_spin_moment_μB_per_formula_unit": 0.0}, "without_it_on_the_same_k_points": {"sizes_of_spin_moments_μB": {"Ir": 0.47}, "net_spin_moment_μB_per_formula_unit": 1.0}, "list_of_orders": [{"order": "parallel spins", "energy_meV_per_magnetic_atom": 0}, {"order": "spins opposed in half of the Ir–Ir pairs at 3.83 Å, none at 3.87 Å and none at 5.30 Å", "energy_meV_per_magnetic_atom": 7.2}, {"order": "spins opposed in half of the Ir–Ir pairs at 3.83 Å, 1/4 at 3.87 Å and half at 5.30 Å", "energy_meV_per_magnetic_atom": 12.3}, {"order": "spins opposed in half of the Ir–Ir pairs at 3.83 Å, half at 3.87 Å and none at 5.30 Å (0.3 μB on Ir)", "energy_meV_per_magnetic_atom": 13.0}]}, "measured": ["Measurements find no magnetic order (a Pauli paramagnet; quoted by Shirako et al., arXiv:1104.1461, 2011).", "Measured on CaIrO3 (Cmcm): saturation moment per atom 0.008 μB (polycrystal, 5 K, SQUID magnetometry)."], "structure": {"cell": {"a": 5.632, "b": 7.657, "c": 5.296}, "sites": [["Ca", "4c", 0.0653, 0.25, 0.4798], ["Ir", "4a", 0, 0, 0], ["O", "4c", 0.4593, 0.25, 0.6082], ["O", "8d", 0.1965, 0.5532, 0.69]], "relaxed_in": "r²SCAN", "starting_structure": "a calculated one from the Materials Project"}, "ground_state": {"method": "r²SCAN", "program": "The DFT code, and the DFT code for spin–orbit coupling, in r²SCAN's locally collinear form", "energy_above_hull_meV_per_atom": 39}, "notes_on_the_results": {"notes": ["By their coarse meshes of k-points, the list's energies can be several meV off.", "The polarisation is averaged over about 0.1 eV, and is negative since it favours the minority spin.", "The crystal lies 39 meV per atom above another structure of this formula, a measured one (COD 9010357) in space group Cmcm.", "The pairs that O bridges at over 140° are Ir–O–Ir at 3.83 Å (144°) and 3.87 Å (146°).", "This is the lowest state found from 18 collinear starts. The list's distances and energies, per Ir, are from rougher runs with fewer k-points, on the structure relaxed from parallel spins. With the two compared states relaxed and with the full k-points, the best other state of short period (spins opposed in all of the pairs at 3.83 Å, none at 3.87 Å and none at 5.30 Å) lies 15.5 meV per Ir higher. An order that turns over less often, as with two layers up and two down, lies closer to parallel spins, at +6.3 meV per Ir with the full k-points, but isn't counted as the best other state. At least one more order whose period is longer than the shortest in its direction lies closer too, and isn't counted either. The list leaves out further states, from +13.4 up.", "The majority spin has a gap of 1.63 eV, with the Fermi level within 0.05 eV of its lower edge.", "Its states at the Fermi level have no value with spin–orbit coupling, since the ground state and the further runs with it and without it don't all have the same net moment, which may or may not be the coupling's doing.", "The moments vanish in a run with spin–orbit coupling, so the magnetic order that is given may exist only without it.", "The run with the coupling was started afresh, and also from larger moments. The starts ended within 0.1 meV per atom of each other, and the first is given.", "With spin–orbit coupling, Ir's spin density can point many ways within each atom, and r²SCAN has no unique form for that. The run with it takes the locally collinear form, which follows the spin's direction at each point. The gap and Ir's spin can depend strongly on that choice, and on the code. The projected form, which is the DFT code's default and takes only the spin along one axis, tends to give narrower gaps, and the multicollinear form wider ones. None is known to be the most accurate.", "The integral of the spin density's size, whatever its direction, is 0.00 μB per formula unit with the coupling and 1.03 without it."]}}